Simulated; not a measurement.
{"formula": "ScNiPtSn", "space_group": "F-43m", "property": "Mössbauer parameters", "of": {"nucleus": "119Sn"}, "method": {"name": "r²SCAN", "program": "dft", "known_error": "In our tests its isomer shifts missed 27 measured ones by 0.12 mm/s on average, and its splittings were typically a quarter off, and too large for tin(II)."}, "notes": ["The parameters are for atoms at rest. Velocities are for the γ ray of 23.87 keV.", "The isomer shift is against CaSnO₃ or SnO₂, from the density at the nucleus by a straight line that is fitted to the measured shifts of 27 sites. How well it ranks similar crystals hasn't been tested.", "The values leave out spin–orbit coupling."], "structure": {"cell": {"a": 6.409}, "sites": [["Sc", "4a", 0, 0, 0], ["Ni", "4c", 0.25, 0.25, 0.25], ["Pt", "4d", 0.75, 0.75, 0.75], ["Sn", "4b", 0.5, 0.5, 0.5]], "relaxed_in": "r²SCAN", "starting_structure": "a calculated one from the Open Quantum Materials Database"}, "values": {"sites": {"Sn": {"isomer_shift_mm_per_s": 1.31, "quadrupole_splitting_mm_per_s": 0}}}, "ground_state": {"method": "r²SCAN", "program": "dft", "energy_above_hull_meV_per_atom": 96, "magnetic_order": "none"}, "notes_on_the_results": {"notes": ["By Löwdin's projections, Sn's valence shell holds 1.38 s and 3.21 p electrons. These counts move charge from anions to cations, so they compare only between sites with like neighbours, and to about 0.03 electron. In a few test crystals an s electron was worth about +3.6 mm/s of shift, and a p electron −0.4."]}, "run_times": {"this_property": ["r²SCAN single point with electric field gradients, 2 runs (4 atoms): 20 s (18×18×18 k-mesh) and 40 s (25×25×25 k-mesh) on 4 vCPUs (AMD EPYC).", "r²SCAN single point (4 atoms, 15×15×15 k-mesh): 13 s on 4 vCPUs (AMD EPYC).", "Together these used 4.9 vCPU-minutes."]}}